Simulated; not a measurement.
{"step": "Rh(Me-amd)(CO)2* → Rh(CH3NC(CH2)NCH3)(CO)2* + H*", "abbreviations": {"Me-amd": "N,N'-dimethylacetamidinate, C4H9N2"}, "face": "MnP-type RhSi(011)", "about": "Part of a network of reactions for the thermal atomic layer deposition of RhSi on itself. The slab was cut from the crystal at rev-vdW-DF2's lattice (a = 5.570, b = 3.107, c = 6.393 Å), and is 7.0 Å thick, with its lowest 50% of atoms held and Si outermost. In rev-vdW-DF2 it had the lowest surface energy of 38 endings of 9 low-index faces that aren't polar, each in its smallest cell, at chemical potentials midway between those of the film's equilibria with its two neighbouring solids. In rev-vdW-DF2's tests of this slab with Cl, CO and an adatom, a finer k-mesh than the energies' moved an energy of adsorption by up to 0.02 eV (1.2%), and more held layers by 0.05 eV (3.8%), where the percentages are of those energies' mean size. The film is taken to be this form of the crystal, though it may grow in another, or be amorphous.", "method": "Plane-wave PAW DFT in our DFT code. rev-vdW-DF2 made the structures and vibrations, from starts that learned potentials proposed, and r²SCAN+rVV10, optB88-vdW and RPBE are single points on those structures. optB88-vdW is close kin to rev-vdW-DF2, so their agreement shows little, and RPBE has no dispersion, so it binds large fragments too weakly. A star marks what is adsorbed. Each fragment is alone in its cell on a clean face, where a film that grows is crowded and rough. Energies are electronic, with no zero-point energy unless they say so. The slab is Rh48Si48, with its lowest 48 atoms held, in a cell of 1.58 nm² by 25 Å, with a dipole correction. Its k-mesh is 2×2 shifted for structures and 2×2 shifted for energies, which are extrapolated from a Gaussian smearing of 0.2 eV. Each energy had a search for lower electronic states. rev-vdW-DF2's also tested for a magnet, and the other methods have spin only where it found one. Wavenumbers are with the slab held still, so by the reduced mass the stretch of a bond to one of its atoms is too low, by up to about half where that atom is much the lighter. Reactants and products are each at their lowest found, and apart, from runs that aren't among those timed here. For a metal complex that any cycle doses, a whole silane, H2, O2, O3 and N2O, that is only among the forms in which it lands from the gas. Free molecules and solids were relaxed in rev-vdW-DF2 too, in cells and meshes of their own, and each method has one cutoff for them and the slab. Atoms count as bonded within 1.22 times the sum of their covalent radii plus 0.1 Å, and hollows of different stacking aren't told apart.", "search": "The learned potential PET-MAD began 18 scans and 40 guesses with the bonds half made, and refined the lowest, which it also tried at 24 other places. Another learned potential climbed from 32 copies of the lowest tops. DFT tried 2 of the lowest paths, and a lower one may exist. Moves between sites and conformers are taken to be faster than the step. One calculator jumped between all these structures, which is the likely cause of any warning on its trajectory's energy.", "known_errors": ["Against 15 barriers of small molecules on Ru, Rh, Ir and NiAl, derived from measurements (three are those of functionals that match molecular beams, one of them RPBE), the mean absolute error was 0.41 eV (46% of the mean size) in rev-vdW-DF2, 0.50 (55%) in r²SCAN+rVV10, 0.35 (39%) in optB88-vdW and 0.16 (18%) in RPBE. On average rev-vdW-DF2 put the 7 from the gas 0.56 eV (77%) too low, the 5 splittings on the surface 0.29 eV (31%) too low and the 3 recombinations 0.28 eV (22%) too high. In rev-vdW-DF2, 29 differences between them of over 0.2 eV (0.87 on average) were 58% off, and 86% had the right sign. So rev-vdW-DF2 missed our pass mark (0.2 eV and 25%, with differences under 50% off and 85% right in sign). RPBE met it. Trends between faces are barely tested. No measured case had a halogen, a precursor or a large ligand, or was on Mo or a silicide.", "In all 26 whole reactions that were checked against tabulated enthalpies (of metal halides, carbonyls and RuO₄), all four methods put the way from the gaseous precursor to the film too far uphill, by a mean 1.6 to 1.9 eV a molecule (47% to 57% of the mean size). Their spread doesn't show this error, and how it's shared among the steps is unknown.", "A random 162 steps were searched again on PET-MAD alone, about three times as hard and from another seed. In rev-vdW-DF2 its top was over 0.1 eV lower (about 14% of a typical barrier) in 24, and that much higher in 11. Only 10 of the lower ones were converged saddles that lead to the products, and those were at most 0.5 eV lower.", "As a test of the program alone, VASP made r²SCAN+rVV10 single points on the same structures for 1099 steps of smaller fragments without spin. Its barriers differed from our DFT code's by a mean 0.004 eV (0.6% of their mean size), and by at most 0.03."], "outcome": "The top is a saddle that was converged on DFT's forces, with a negative curvature along its mode. DFT relaxations from its two sides gave the structures before and after it. Those could stop at 0.05 eV/Å, so either may be a shelf and no true minimum.", "top_above_the_reactants_eV": {"rev-vdW-DF2": 1.11, "r²SCAN+rVV10": 1.15, "optB88-vdW": 1.14, "RPBE": 1.45, "range": "0.34 eV, 28% of their mean size (0.04 eV without RPBE)"}, "top_above_the_free_molecule_eV": {"rev-vdW-DF2": -2.51, "r²SCAN+rVV10": -2.86, "optB88-vdW": -2.47, "RPBE": -0.18, "range": "2.68 eV, 134% of their mean size (0.39 eV without RPBE)", "signs": "agree"}, "reaction_energy_eV": {"rev-vdW-DF2": 0.15, "r²SCAN+rVV10": 0.1, "optB88-vdW": 0.12, "RPBE": 0.36, "range": "0.26 eV, 142% of their mean size (0.05 eV without RPBE)", "signs": "agree"}, "rates": {"about": "By transition-state theory, at kT/h over the highest in free energy of the top and the two sides, with no tunnelling, diffusion or count of equivalent paths. Where two fragments meet, a constant is per site, and is to be multiplied by both coverages. The adsorbate's atoms vibrate harmonically on a rigid slab, with imaginary modes and those under 50 cm⁻¹ raised to that, which understates the entropy of what is loosely bound.", "°C": [200, 300, 400], "forward": {"rev-vdW-DF2_zero_point_change_to_the_top_eV": -0.15, "rev-vdW-DF2_prefactor_over_the_top_at_300_°C_per_s": "2.3e+11", "log10_rate_constant_per_s": {"rev-vdW-DF2": [1.2, 3.0, 4.2], "r²SCAN+rVV10": [0.8, 2.6, 3.9], "optB88-vdW": [0.8, 2.6, 4.0], "RPBE": [-2.5, -0.1, 1.6], "range": [3.7, 3.1, 2.6], "range_without_RPBE": [0.4, 0.4, 0.3]}}, "backward": {"rev-vdW-DF2_zero_point_change_to_the_top_eV": -0.04, "rev-vdW-DF2_prefactor_over_the_top_at_300_°C_per_s": "2.1e+12", "log10_rate_constant_per_s": {"rev-vdW-DF2": [2.5, 4.3, 5.5], "r²SCAN+rVV10": [1.6, 3.5, 4.8], "optB88-vdW": [1.9, 3.7, 5.0], "RPBE": [1.1, 3.1, 4.5], "range": [1.4, 1.2, 1.0], "range_without_RPBE": [0.9, 0.8, 0.7]}}, "from_the_gas": {"about": "Of an ideal gas that is trapped at every collision, and then either leaves or takes this step, on 15 sites a nm².", "collisions_per_site_and_s_at_10_Pa": [5200.0, 4700.0, 4300.0], "log10_chance_per_collision": {"rev-vdW-DF2": [0.0, 0.0, 0.0], "r²SCAN+rVV10": [0.0, 0.0, 0.0], "optB88-vdW": [0.0, 0.0, 0.0], "RPBE": [-6.0, -6.4, -6.7], "range": [6.0, 6.4, 6.7], "range_without_RPBE": [0.0, 0.0, 0.0]}}}, "in_rev-vdW-DF2": {"apart": {"Rh(Me-amd)(CO)2*": "Rh to 4 Rh and 2 Si; N to 1 Si; C to 1 Rh", "Rh(CH3NC(CH2)NCH3)(CO)2*": "Rh to 3 Rh and 2 Si; C to 1 Si; N to 1 Si; C to 1 Rh", "H*": "H to 1 Si"}, "along_the_path": {"before": {"eV_against_the_top_on_the_structures_mesh": -1.12, "parting_C8–H10_Å": 1.1, "bonded": "Rh to 4 Rh and 2 Si; N to 1 Si; C to 1 Rh"}, "top": {"eV_against_the_top_on_the_structures_mesh": 0.0, "parting_C8–H10_Å": 1.67, "bonded": "Rh to 4 Rh and 2 Si; N to 1 Si; H to 1 Si; N to 1 Rh; C to 1 Rh"}, "after": {"eV_against_the_top_on_the_structures_mesh": -0.41, "parting_C8–H10_Å": 3.11, "bonded": "Rh to 4 Rh and 2 Si; N to 1 Si; H to 1 Si; N to 1 Rh; C to 1 Rh"}}, "at_the_top": {"bonds_to_the_slab_Å": {"Rh1–Si(s)": [2.38, 2.65], "Rh1–Rh(s)": [2.75, 2.92, 2.93, 2.98], "N6–Si(s)": [1.79], "H10–Si(s)": [1.67], "N12–Rh(s)": [2.28], "C19–Rh(s)": [2.06]}, "own_bonds_Å": {"C2–N6": 1.47, "N6–C7": 1.38, "C7–C8": 1.4, "Rh1–N12": 2.17, "C7–N12": 1.39, "N12–C13": 1.48, "Rh1–C17": 1.88, "C17–O18": 1.16, "Rh1–C19": 2.02, "C19–O20": 1.18}, "bader_charge_e": -1.36, "bader_charges_e": {"Rh1": 0.19, "C2": 0.33, "N6": -1.4, "C7": 0.8, "C8": -0.06, "N12": -0.97, "C13": 0.3, "C17": 0.96, "O18": -1.11, "C19": 0.82, "O20": -1.12}, "work_function_eV": {"clean": 4.84, "with_it": 4.5}, "d_band_centre_of_the_bonded_atoms_when_clean_eV": -2.06, "largest_move_of_a_slab_atom_Å": 0.32, "wavenumbers_cm-1": "747i 52 63 71 80 107 115 139 157 177 195 208 221 262 271 299 330 367 378 404 414 430 458 465 469 507 535 595 611 696 866 882 941 948 1006 1079 1098 1098 1110 1145 1169 1293 1359 1391 1413 1418 1430 1433 1458 1493 1786 1990 2901 2911 2971 2978 2992 3014 3080 3167", "structure_Å": "Rh1 0.00 0.00 1.17; C2 -3.72 2.54 2.88; H3 -3.34 2.44 3.91; H4 -4.82 2.45 2.90; H5 -3.48 3.55 2.51; N6 -3.07 1.57 2.00; C7 -2.94 0.26 2.42; C8 -3.94 -0.35 3.18; H9 -3.76 -1.26 3.75; H10 -4.52 -1.14 1.83; H11 -4.78 0.26 3.51; N12 -2.01 -0.55 1.77; C13 -1.94 -1.92 2.31; H14 -1.67 -1.89 3.38; H15 -2.89 -2.48 2.19; H16 -1.17 -2.48 1.77; C17 0.93 -0.39 2.75; O18 1.53 -0.55 3.73; C19 -0.01 2.00 1.43; O20 0.26 2.77 2.29; Si(s) -0.14 -0.11 -1.47; Rh(s) -2.38 -0.40 -0.47; Rh(s) 1.93 1.04 -0.77; Rh(s) -0.71 2.07 -0.50; Rh(s) -0.35 -2.37 -0.59; Si(s) 1.72 -1.24 0.08; Si(s) -3.04 1.85 0.23; Si(s) -4.48 -1.57 0.22"}}, "run_times": ["a search for a fragment's poses with the learned potential PET-MAD (116 atoms): 2,125 s on 16 vCPUs (Intel Xeon).", "a search for a step's saddles with the learned potential PET-MAD (116 atoms): 1,866 s on 16 vCPUs (Intel Xeon).", "rev-vdW-DF2 search for a saddle and its ends in our DFT code, with the learned potential PET-MAD choosing the steps (116 atoms): 1,593 s on 16 vCPUs (AMD EPYC).", "rev-vdW-DF2 relaxation of a slab in our DFT code (96 atoms): 34 s on 16 vCPUs (AMD EPYC).", "rev-vdW-DF2 single point on a slab in our DFT code, with a search for lower electronic states, 3 runs (96 to 116 atoms): 30 to 273 s each on 16 vCPUs (AMD EPYC).", "r²SCAN+rVV10 single point on a slab in our DFT code, with a search for lower electronic states, 2 runs (96 to 116 atoms): 138 to 254 s each on 16 vCPUs (AMD EPYC).", "optB88-vdW single point on a slab in our DFT code, with a search for lower electronic states, 2 runs (96 to 116 atoms): 26 to 113 s each on 16 vCPUs (AMD EPYC, Intel Xeon).", "RPBE single point on a slab in our DFT code, with a search for lower electronic states, 2 runs (96 to 116 atoms): 19 to 95 s each on 16 vCPUs (AMD EPYC, Intel Xeon).", "searches for saddles and their ends with a learned potential, and not DFT (116 atoms): 10 s on one shared H100.", "rev-vdW-DF2 force constants of an adsorbate by finite differences in our DFT code, 4 runs (116 atoms): 597 to 639 s each on 16 vCPUs (AMD EPYC)."]}